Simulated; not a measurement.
{"formula": "Sr7CaMnTi7O24", "space_group": "R3m", "property": "electric field gradients and quadrupole couplings", "method": {"name": "r²SCAN+U (U = 1.7 eV on Mn and 1.4 eV on Ti)", "program": "dft", "known_error": "In our tests on 74 crystals, none a known magnet or with a U, 83 quadrupole couplings lay typically 10% from the measured ones, but small ones can be far off, and in four salts with nearly degenerate d orbitals Fe's Mössbauer splittings were mostly 1.6 to 3 times too large."}, "notes": ["The gradients are for atoms at rest. Vzz is the tensor's principal value of largest size. A coupling is the size of eQVzz/h, for the isotope's tabulated quadrupole moment Q (Stone, IAEA, INDC(NDS)-0833, 2021). A site's number counts its element's sites in the structure's order.", "The gradients are those of the magnetic state, whose order, uneven filling of the orbitals or slight distortion can give a site a gradient or an asymmetry that the structure's symmetry forbids. Where it makes a site's atoms differ, the largest is given. An NQR line leaves out the hyperfine field of that order, which would split it.", "The remaining notes are on the crystal's structure and ground state.", "In our tests on oxides, the gap in r²SCAN with a U missed measured ones by 0.5 eV on average, and was about as often too wide as too narrow.", "r²SCAN+U can choose the wrong magnetic order, or give one to a crystal that really has none."], "caution": "Some of these results are doubtful; see the notes after them.", "structure": {"cell": {"a": 11.001, "c": 13.478}, "sites": [["Sr", "3a", 0, 0, 0], ["Sr", "9b", 0.1661, 0.8339, 0.3315], ["Sr", "9b", 0.1675, 0.8325, 0.8326], ["Ca", "3a", 0, 0, 0.49], ["Mn", "3a", 0, 0, 0.2496], ["Ti", "3a", 0, 0, 0.7471], ["Ti", "9b", 0.1661, 0.8339, 0.5813], ["Ti", "9b", 0.1669, 0.8331, 0.0821], ["O", "9b", 0.0821, 0.9179, 0.1683], ["O", "9b", 0.0834, 0.9166, 0.6668], ["O", "9b", 0.2496, 0.7504, 0.5004], ["O", "9b", 0.2525, 0.7475, 1.0003], ["O", "18c", 0.0007, 0.2514, 1.0002], ["O", "18c", 0.0858, 0.4187, 0.1665]], "relaxed_in": "r²SCAN+U (U = 1.7 eV on Mn and 1.4 eV on Ti)", "starting_structure": "a calculated one from the Materials Project"}, "values": {"sites": {"Sr1": {"Vzz_1e21_V_per_m2": -0.66, "asymmetry": 0.0, "isotope": "87Sr", "quadrupole_coupling_size_MHz": 4.84, "highest_NQR_line_MHz": 0.807}, "Sr2": {"Vzz_1e21_V_per_m2": -0.34, "asymmetry": 0.27, "isotope": "87Sr", "quadrupole_coupling_size_MHz": 2.52, "highest_NQR_line_MHz": 0.418}, "Sr3": {"Vzz_1e21_V_per_m2": -0.61, "asymmetry": 0.8, "isotope": "87Sr", "quadrupole_coupling_size_MHz": 4.53, "highest_NQR_line_MHz": 0.714}, "Ca": {"Vzz_1e21_V_per_m2": -0.13, "asymmetry": 0.0, "isotope": "43Ca", "quadrupole_coupling_size_MHz": 0.128, "highest_NQR_line_MHz": 0.027}, "Mn": {"Vzz_1e21_V_per_m2": -0.103, "asymmetry": 0.0, "Vzz_axis": "along c", "isotope": "55Mn", "quadrupole_coupling_size_MHz": 0.825, "highest_NQR_line_MHz": 0.248}, "Ti1": {"Vzz_1e21_V_per_m2": 0.096, "asymmetry": 0.0, "isotope": "49Ti", "quadrupole_coupling_size_MHz": 0.575, "highest_NQR_line_MHz": 0.123}, "Ti2": {"Vzz_1e21_V_per_m2": -0.75, "asymmetry": 0.15, "isotope": "49Ti", "quadrupole_coupling_size_MHz": 4.46, "highest_NQR_line_MHz": 0.953}, "Ti3": {"Vzz_1e21_V_per_m2": 3.63, "asymmetry": 0.04, "isotope": "49Ti", "quadrupole_coupling_size_MHz": 21.7, "highest_NQR_line_MHz": 4.64}, "O1": {"Vzz_1e21_V_per_m2": 7.77, "asymmetry": 0.01, "isotope": "17O", "quadrupole_coupling_size_MHz": 4.81, "highest_NQR_line_MHz": 1.44}, "O2": {"Vzz_1e21_V_per_m2": 1.69, "asymmetry": 0.2, "isotope": "17O", "quadrupole_coupling_size_MHz": 1.05, "highest_NQR_line_MHz": 0.311}, "O3": {"Vzz_1e21_V_per_m2": 1.84, "asymmetry": 0.02, "isotope": "17O", "quadrupole_coupling_size_MHz": 1.14, "highest_NQR_line_MHz": 0.342}, "O4": {"Vzz_1e21_V_per_m2": 7.53, "asymmetry": 0.09, "isotope": "17O", "quadrupole_coupling_size_MHz": 4.66, "highest_NQR_line_MHz": 1.4}, "O5": {"Vzz_1e21_V_per_m2": 1.85, "asymmetry": 0.35, "isotope": "17O", "quadrupole_coupling_size_MHz": 1.15, "highest_NQR_line_MHz": 0.336}, "O6": {"Vzz_1e21_V_per_m2": 1.71, "asymmetry": 0.46, "isotope": "17O", "quadrupole_coupling_size_MHz": 1.06, "highest_NQR_line_MHz": 0.306}}}, "ground_state": {"method": "r²SCAN+U", "program": "dft", "energy_above_hull_meV_per_atom": 10, "magnetic_order": "antiferromagnetic"}, "notes_on_the_results": {"notes": ["By Löwdin's projections, Mn's d orbitals hold 4.96 electrons, and dxy + dx²−y² − (dxz + dyz)/2 − dz² is 0.00, with z along the axis of Vzz. These counts move charge from anions to cations, so they compare only between sites with like neighbours, and to about 0.03 electron. A positive imbalance makes Vzz more positive, but uneven p orbitals, which aren't counted, often outweigh it.", "Where the asymmetry is near 1, Vzz's sign and axis say little.", "The remaining notes are on the crystal's structure and ground state.", "In rougher runs, whose k-points may differ, another magnetic order lies only 2.0 meV per Mn above the one that is given, and has a gap in r²SCAN+U that is about 0.4 eV narrower."]}, "run_times": {"this_property": ["r²SCAN+U single point with electric field gradients (80 atoms, 50 k-points, spin-polarised): 3.7 min on 16 vCPUs (AMD EPYC).", "r²SCAN+U single point (80 atoms, 50 k-points, spin-polarised): 5.8 min on 16 vCPUs (AMD EPYC).", "Together these used 2.5 vCPU-hours."]}}